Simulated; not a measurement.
{"formula": "Mn4ZnAlC2", "space_group": "P-6m2", "property": "orbital make-up of the electronic states", "method": {"name": "r²SCAN, with Löwdin's projections of the states", "program": "our DFT code", "known_error": "In our tests on 61 crystals, our DFT code and VASP agreed within 0.05 eV on a centre and 1 point on a share nine times in ten, but another choice of orbitals often changes a share by 10 to 60% of itself, and typically moves a centre by 0.1 eV, or by 0.3 for an early metal's d and 0.7 for a metal's p."}, "notes": ["Our DFT code projects the states on free atoms' orbitals, made orthogonal by Löwdin's method, and our own script averages over energy, so counts and shares are approximate.", "A shell's centre is the mean energy of the middle 80% of its filled states, over all its element's atoms, and its marks are the means around their 10% and 90% points. Its count includes its share of the bonds, so a formally empty shell has one too.", "In our tests against measurement (in arXiv:1505.05245 and arXiv:2007.11150), r²SCAN put the d states of Zn and Cd 1.6 to 3.2 eV too high.", "Energies are from the Fermi level, and states are counted down to −12 eV, or −17 for Zn 3d, Al 3p and C 2p. A shell may have gaps between its marks, so its centre is a mean and needn't be a level. Weight in a distant band can pull a mark far out, and the centre too.", "Densities of states are of both spins, and are converged to about 5%, except beside narrow peaks and in dips. Those at the Fermi level are averaged over about 0.1 eV, so beside a steep edge they take in its tail.", "The rest of the states lies in shells that aren't named, such as most elements' outer s, or in no orbital, as between the atoms. Most metals' empty p shells aren't projected on, so their neighbours' counts and shares take in part of that weight.", "The remaining notes are on the crystal's structure and ground state.", "r²SCAN can give a metal moments that are too large, or that the real one lacks, and can choose the wrong order."], "structure": {"cell": {"a": 2.874, "c": 12.755}, "sites": [["Mn", "2g", 0, 0, 0.335], ["Mn", "2h", "1/3", "2/3", 0.166], ["Zn", "1a", 0, 0, 0], ["Al", "1d", "1/3", "2/3", 0.5], ["C", "2i", "2/3", "1/3", 0.2496]], "relaxed_in": "r²SCAN", "starting_structure": "a calculated one, made by putting other elements into a structure from the Materials Project or the Crystallography Open Database and relaxing it with the learned potential PET-OMat"}, "values": {"filled_shells": {"Mn 3d": {"electrons_per_atom": 5.6, "centre_eV": -2.89, "lower_mark_eV": -5.7, "upper_mark_eV": -1.0}, "Zn 3d": {"electrons_per_atom": 10.0, "centre_eV": -7.23, "lower_mark_eV": -7.6, "upper_mark_eV": -6.8}, "Al 3p": {"electrons_per_atom": 2.4, "centre_eV": -3.85, "lower_mark_eV": -7.9, "upper_mark_eV": -1.1}, "C 2p": {"electrons_per_atom": 3.4, "centre_eV": -5.3, "lower_mark_eV": -7.2, "upper_mark_eV": -2.9}}, "states_at_the_fermi_level_per_eV_per_atom": 0.37, "mean_states_per_eV_per_atom_in_ranges_from_the_fermi_level": {"−1.5 to 0 eV": 0.46, "−0.3 to 0 eV": 0.28, "0 to 0.3 eV": 0.41, "0 to 1.5 eV": 0.49}, "shares_at_the_fermi_level_percent": {"Mn 3d": 76, "C 2p": 6, "Al 3p": 5, "the rest": 13}, "states_at_the_fermi_level_per_eV_per_atom_of_its_element": {"Mn 3d": 0.56, "Zn 3d": 0.01, "Al 3p": 0.14, "C 2p": 0.083}}, "ground_state": {"method": "r²SCAN", "program": "our DFT code", "energy_above_hull_meV_per_atom": 11, "magnetic_order": "antiferromagnetic"}, "notes_on_the_results": {"notes": ["Within 1.5 eV of the Fermi level the density of states, per eV and atom and averaged over about 0.1 eV, is highest (0.89) at +0.70 eV. It stays above half of that from +0.43 to +1.13 eV. Within 1.5 eV of the Fermi level it is lowest (0.19) at +0.30 eV."]}, "run_times": {"this_property": ["Our DFT code, r²SCAN single point with density of states (8 atoms, 588 k-points, 4,056-point k-mesh for the density of states, spin-polarised): 43 s on 16 vCPUs (AMD EPYC)."]}}